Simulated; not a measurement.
{"formula": "Mn2PtAuSb2", "space_group": "R3m", "property": "magnetic ground state among collinear orders", "method": {"name": "r²SCAN", "program": "dft", "known_error": "On metals of V to Ni other than oxides and halides in our tests, it told rightly whether a magnet has a net moment or is an antiferromagnet in 82 of 96, made strong magnets' net moments 14% too large on average, and gave moments to 13 of 22 that have no magnetic order. Its competing phases and elements may have used any of our builds. Put on one zero, their energies agreed within 0.13 meV per atom in nine of ten, but about one magnetic run in fifty ended in another state."}, "notes": ["The moments are spins alone, and a site's is that within a sphere whose radius is about 0.4 of its atom's shortest bond.", "A label such as Mn1 counts that element's sites, in the structure's order.", "The values with spin–orbit coupling rest on a further run, with no atom moved and the spins started along c. All the others leave it out.", "The polarisation is averaged over about 0.1 eV.", "Moments that are too large can reverse the polarisation's sign, as they do in iron.", "In our tests r²SCAN made most magnetic metals' net moments too large, a few by over half. A weak moment can be several times too large, and even a large one may not be real.", "r²SCAN's large moments on Mn made several metals' volumes over 5% too large in our tests."], "caution": "Some of these results are doubtful; see the notes after them.", "structure": {"cell": {"a": 4.461, "c": 21.947}, "sites": [["Mn", "3a", 0, 0, 0], ["Mn", "3a", 0, 0, 0.4946], ["Pt", "3a", 0, 0, 0.1214], ["Au", "3a", 0, 0, 0.6231], ["Sb", "3a", 0, 0, 0.2438], ["Sb", "3a", 0, 0, 0.75]], "relaxed_in": "r²SCAN", "starting_structure": "a calculated one from the Alexandria database"}, "values": {"magnetic_order": "ferromagnetic", "kind_of_order_is_decided_in_this_method": true, "net_moment_μB_per_formula_unit": 9.06, "magnetisation_T": 0.84, "site_moments_μB": {"Mn1": 4.27, "Mn2": 4.25, "Pt": 0.16, "Au": 0.09}, "spin_polarisation_at_fermi_level_percent": 70, "with_spin_orbit": {"sizes_of_spin_moments_μB": {"Mn": 4.26, "Pt": 0.16}, "net_spin_moment_μB_per_formula_unit": 9.06}, "without_it_on_the_same_k_points": {"sizes_of_spin_moments_μB": {"Mn": 4.26, "Pt": 0.16}, "net_spin_moment_μB_per_formula_unit": 9.05}, "list_of_orders": [{"order": "parallel spins", "energy_meV_per_magnetic_atom": 0}, {"order": "spins opposed in all of the Mn1–Mn2 pairs at 4.38 Å and none at 4.57 Å", "energy_meV_per_magnetic_atom": 52}, {"order": "spins opposed in none of the Mn1–Mn2 pairs at 4.38 Å and all at 4.57 Å", "energy_meV_per_magnetic_atom": 55}, {"order": "spins opposed in half of the Mn1–Mn2 pairs at 4.38 Å and half at 4.57 Å", "energy_meV_per_magnetic_atom": 71}]}, "ground_state": {"method": "r²SCAN", "program": "dft", "energy_above_hull_meV_per_atom": 15}, "notes_on_the_results": {"notes": ["By their coarse meshes of k-points, the list's energies can be several meV off.", "This is the lowest state found from nine collinear starts. The list's distances and energies, per Mn, are from rougher runs with fewer k-points, on the structure relaxed from parallel spins. With the two compared states relaxed and with the full k-points, the best other state of short period (spins opposed in all of the pairs at 4.38 Å and all at 4.57 Å) lies 80 meV per Mn higher. An order that turns over less often, as with two layers up and two down, or unevenly, as with one spin in four, lies closer to parallel spins, at +52 meV per Mn in the rougher runs, but isn't counted as the best other state. At least one more order whose period is longer than the shortest in its direction lies closer too, and isn't counted either. The list leaves out further states, from +86 up.", "It isn't a half-metal: the minority spin has a gap of 0.20 eV, but the Fermi level lies 0.19 eV below it."]}}